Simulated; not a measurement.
{"formula": "Sr3Zn2Ga4", "space_group": "P-6m2", "property": "Bader charges", "method": {"name": "r²SCAN, with Bader's analysis of the density", "program": "our DFT code", "known_error": "In our tests on over 100 crystals, our DFT code's and VASP's mean charges of an element differed by 0.01 e in the median, and by about 0.3 e at most, in perchlorates, where our DFT code's match a calculation with all the electrons."}, "notes": ["Sites are numbered by element in the order of the structure's list, and are given only where an element's atoms differ by 0.05 e or more.", "A Bader charge is not an oxidation state: in a salt it's usually smaller, and in an alloy it also counts how the atoms share the space.", "Our own script averages the atoms' charges, and gives any maximum of the density on a bond between two like atoms of a non-metal or metalloid to those atoms.", "Electrons between the atoms, as in an electride, count as an atom's unless the density has a maximum there."], "structure": {"cell": {"a": 4.336, "c": 28.359}, "sites": [["Sr", "2g", 0, 0, 0.0837], ["Sr", "2g", 0, 0, 0.2513], ["Sr", "2g", 0, 0, 0.4154], ["Zn", "1c", "1/3", "2/3", 0], ["Zn", "1e", "2/3", "1/3", 0], ["Zn", "2h", "1/3", "2/3", 0.3334], ["Ga", "1d", "1/3", "2/3", 0.5], ["Ga", "1f", "2/3", "1/3", 0.5], ["Ga", "2h", "1/3", "2/3", 0.1662], ["Ga", "2i", "2/3", "1/3", 0.1675], ["Ga", "2i", "2/3", "1/3", 0.3331]], "relaxed_in": "r²SCAN", "starting_structure": "a calculated one from the Alexandria database"}, "values": {"mean_charges_e": {"Sr": 1.38, "Zn": -0.59, "Ga": -0.74}, "charges_of_unlike_sites_e": {"Zn1": -0.65, "Zn2": -0.65, "Zn3": -0.52, "Ga1": -0.72, "Ga2": -0.64, "Ga3": -0.73, "Ga4": -0.68, "Ga5": -0.87}, "mean_basin_volumes_Å3": {"Sr": 21.1, "Zn": 26.2, "Ga": 28.8}}, "ground_state": {"method": "r²SCAN", "program": "our DFT code", "energy_above_hull_meV_per_atom": 17, "magnetic_order": "none"}, "run_times": {"this_property": ["Our DFT code, r²SCAN single point with Bader charges (18 atoms, 288 k-points): 33 s on 16 vCPUs (AMD EPYC)."]}}